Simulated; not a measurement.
{"property": "hyperfine couplings of a paramagnetic defect, as ESR and ENDOR would see them", "host": "α-Al₂O₃", "formula": "Al2O3", "defect": "C on a site of Al next to N on a site of O", "symbol": "C_Al–N_O", "charge": -1, "spin_S": "1/2", "method": "Every coupling is calculated by DFT, and not measured, in the plane-wave PAW program VASP 6.6.1 (a patched build), with the tensors as in Szász, Hornos, Marsman and Gali (Phys. Rev. B 88, 075202). Each is under its method's name: the screened hybrid HSE06; DD-PBE0, an unscreened hybrid with a share of 1/ε∞ = 0.322 of exact exchange (with ε∞ from r²SCAN in our DFT code); the meta-GGA r²SCAN; or the GGA PBEsol. With less exact exchange a trapped carrier tends to spread further. The cell has 190 sites, on r²SCAN's lattice from our DFT code, with the Γ point alone, a cutoff of 400 eV and the PAW files Al_GW, C, N and O. The starting structure and the spin came from an earlier search over sites, shapes and spins, in r²SCAN and HSE06 in our DFT code. HSE06 relaxed it at that spin, aiming at forces under 0.05 eV/Å. Each method was then made self-consistent at that one structure and spin, from HSE06's orbitals. The contact term includes VASP's perturbative term for the core's polarisation at C, N and O, which VASP finds with a GGA's potential in every method. It leaves out the frozen core's polarisation at Al. The calculation is scalar-relativistic, with no spin–orbit coupling, and so has no g shift and no orbital term. It has no vibrations either. Nuclear spins, moments and abundances are from EasySpin's table, after Stone (IAEA INDC(NDS)-0658 and 0650).", "lab_check": "For nuclei other than transition-metal guests' own, the method passed its check against 73 measured couplings of 45 centres: HSE06's median error in a coupling's size was 7%, with 65 within 30%. DD-PBE0's was 7%, r²SCAN's 10% and PBEsol's 19%. HSE06's median error in 16 measured quadrupole couplings' sizes was 8%, and 58 of 71 centres had the point group of their source's model. Signs weren't checked, and many of the measured values were read from abstracts or from others' tables. Another 8 measured centres have no finished calculation.", "known_error": "In tests in HSE06 on a few centres, the largest coupling of the atom with the most spin changed by up to 7% in a cell twice as large (5 centres, in SiC, AlN, Si₃N₄ and HfO₂), by up to 3% with a higher cutoff and finer grids (9 centres), and by under 1% when relaxed further (10). In the first two of those tests, weaker couplings changed by up to 11% and 6%. All of those were at the Γ point. For five more centres in smaller cells of InGaZnO₄, In₂O₃ and ZnO, three of them at a mean-value point, the higher cutoff and finer grids changed none by over 4%. In narrower gaps the spin reaches further, and the errors are larger: for Se⁺ in Si, in PBEsol, 512 sites on a mesh changed the nearest Si's coupling by about 20%, and a weaker one by over a factor of two. Each PAW file was tested on a few small radicals or free ions, against all-electron X2C in PySCF in the same functional, with the coupling's operator by our own code. Each isotope below has VASP's error in a for the worst test with s-like spin, and for the worst with pure p or d spin, whose a comes from polarisation alone, where there was such a test. Those errors are percentages of the all-electron HSE06 value, and a positive one lies on the side away from zero. With p or d spin, much of r²SCAN's and PBEsol's difference from HSE06 in a is this error in the core's treatment, so b and the atoms' spins compare the functionals more fairly. The field gradients weren't tested in that way. Quadrupole couplings of B, Zn, Ga, Ge and In may be somewhat off. Searching 61 defects again, with three times the random moves, found a lower state at 7 of their 183 stable charges (4%).", "definitions": "Couplings are for H = S·A·I, with the state's whole spin S, and include the sign of the isotope's magnetic moment. The isotropic part a is the contact term. The axial part b is half of the dipolar principal value of largest size, so an axial tensor has a + 2b along its axis and a − b across it. At g = 2, 28.0 MHz splits a line by 1 mT. Vzz is the electric field gradient's principal value of largest size, and η is |Vxx − Vyy|/|Vzz|. In the methods other than HSE06, b and Vzz are from the principal values whose axes lie nearest to HSE06's. An atom's spin is the net spin, in electrons, of all the space that is nearer to it than to any other atom, so a vacancy's is shared among its neighbours. The parts by angular momentum are those within its PAW sphere, which misses much of a diffuse orbital and can take in some of a neighbour's. Places are in Å from the defect's middle. They and the axes are in the Cartesian frame of the primitive cell below. A small v is a vacancy.", "notes": ["In the search this charge was never the lowest, at any Fermi level in the gap, so it would be seen only out of equilibrium, as after light or irradiation.", "The quadrupole coupling of Al may be somewhat too small, through its PAW file."], "structure_in_HSE06": {"in_words": "One C lies between the sites, with 1 N at 1.38 Å and 2 O at 1.44 Å. One N lies on a 4-fold site of O, with 1 C at 1.38 Å, 3 Al at 1.90 to 2.01 Å and 2 O at 2.45 to 2.46 Å. A 6-fold site of Al is empty, 1.10 Å from the C and 1.70 Å from the N. Those two atoms are 1.38 Å apart.", "atoms_as_element_x_y_z_spin": ["C -0.24 0.36 0.43 0.64", "N 0.52 -0.78 0.24 0.09", "O 0.36 1.67 0.25 0.05", "O -1.67 0.35 0.24 0.05", "Al -0.29 -2.32 1.01 0.00", "Al 1.95 -0.85 -1.15 0.02", "Al 2.08 -0.96 1.50 0.01", "O -1.06 1.75 -2.13 0.00", "O -1.06 -0.93 -2.14 0.00", "O 1.26 0.43 -2.15 0.00", "Al -0.28 0.41 -3.14 0.00", "O 2.85 0.33 0.19 0.00", "O 1.42 0.53 2.42 0.01"]}, "spin_on_all_atoms_by_element": {"HSE06": {"Al": 0.08, "C": 0.64, "N": 0.1, "O": 0.18}, "DD-PBE0": {"Al": 0.08, "C": 0.65, "N": 0.09, "O": 0.18}, "r²SCAN": {"Al": 0.08, "C": 0.65, "N": 0.09, "O": 0.18}, "PBEsol": {"Al": 0.1, "C": 0.59, "N": 0.11, "O": 0.21}}, "isotopes": {"¹³C": {"I": "1/2", "γ/2π_MHz/T": 10.708, "natural_abundance_percent": 1.07, "tests_on_radicals": {"with s-like spin": {"all_electron_a_in_HSE06_MHz": 288, "VASP's_error_percent": {"HSE06": 1, "r²SCAN": 9, "PBEsol": 5}}, "with pure p spin": {"all_electron_a_in_HSE06_MHz": 83.2, "VASP's_error_percent": {"HSE06": 5, "r²SCAN": 40, "PBEsol": 19}}, "VASP's_error_in_b_in_HSE06_percent": 3}}, "¹⁴N": {"I": "1", "γ/2π_MHz/T": 3.078, "Q_barn": 0.02044, "natural_abundance_percent": 99.632, "tests_on_radicals": {"with s-like spin": {"all_electron_a_in_HSE06_MHz": 127, "VASP's_error_percent": {"HSE06": 2, "r²SCAN": 13, "PBEsol": 5}}, "with pure p spin": {"all_electron_a_in_HSE06_MHz": 26.2, "VASP's_error_percent": {"HSE06": 6, "r²SCAN": 67, "PBEsol": 22}}, "VASP's_error_in_b_in_HSE06_percent": 3}}, "²⁷Al": {"I": "5/2", "γ/2π_MHz/T": 11.103, "Q_barn": 0.1466, "natural_abundance_percent": 100.0, "tests_on_radicals": {"with s-like spin": {"all_electron_a_in_HSE06_MHz": 640, "VASP's_error_percent": {"HSE06": -1, "r²SCAN": -5, "PBEsol": 0}}, "with pure p spin": {"all_electron_a_in_HSE06_MHz": -118, "VASP's_error_percent": {"HSE06": 4, "r²SCAN": 11, "PBEsol": -4}}, "VASP's_error_in_b_in_HSE06_percent": 0}}, "¹⁷O": {"I": "5/2", "γ/2π_MHz/T": -5.774, "Q_barn": -0.0256, "natural_abundance_percent": 0.038, "tests_on_radicals": {"with s-like spin": {"all_electron_a_in_HSE06_MHz": -275, "VASP's_error_percent": {"HSE06": 3, "r²SCAN": 15, "PBEsol": 6}}, "with pure p spin": {"all_electron_a_in_HSE06_MHz": -58.8, "VASP's_error_percent": {"HSE06": 5, "r²SCAN": 69, "PBEsol": 19}}, "VASP's_error_in_b_in_HSE06_percent": 2}}}, "about_the_shells": "No symmetry was imposed on the runs. The approximate point group has those of the crystal's operations that keep the nearby atoms within 0.07 Å (0.2 Å in a flexible network, if its bonds match), and the main spins and their couplings within 15%, in HSE06 or on a mesh if one was run. Spins and tensors are averaged over it, since the supercell and its k-point often have less symmetry than the defect. Where they split like nuclei by more than that, the group found is too low. A shell is the nuclei of one element that lie about as far from the defect's middle and whose principal values match within about 5% of the largest, by symmetry or by chance. Its values are their mean, and its place, neighbours and axis are those of one of them. Only the defect's own atoms, those with the most spin and the most strongly coupled are given, and none that lies nearly as close to the defect's image in the next cell. The values are for one frozen structure, whose spin can be gathered on fewer atoms than ESR finds. A real centre that hops or tunnels between like distortions shows their average, and one on another of the host's sites may differ.", "approximate_point_group": "C1", "shells": [{"nucleus": "¹³C", "count": 1, "role": "the defect's own and the one with the most spin in HSE06", "place_Å": "-0.24 0.36 0.43", "neighbours": "1 N at 1.38 Å and 2 O at 1.44 Å", "spin_on_each_atom": {"HSE06": 0.643, "DD-PBE0": 0.654, "r²SCAN": 0.654, "PBEsol": 0.589}, "spin_in_its_sphere_in_HSE06": {"s": 0.052, "p": 0.379}, "isotropic_a_MHz": {"HSE06": 301, "DD-PBE0": 313, "r²SCAN": 357, "PBEsol": 253}, "core's_part_of_a_in_HSE06_MHz": -84.6, "axial_b_MHz": {"HSE06": 75.9, "DD-PBE0": 77.1, "r²SCAN": 79.9, "PBEsol": 68.8}, "principal_values_in_HSE06_MHz": [453, 226, 225], "axis_of_b_in_HSE06": "-0.06 0.06 1.00"}, {"nucleus": "¹⁴N", "count": 1, "role": "the defect's own", "place_Å": "0.52 -0.78 0.24", "from_the_nearest_atom_with_the_most_spin_Å": 1.38, "neighbours": "1 C at 1.38 Å and 3 Al at 1.90 to 2.01 Å", "spin_on_each_atom": {"HSE06": 0.095, "DD-PBE0": 0.092, "r²SCAN": 0.086, "PBEsol": 0.107}, "spin_in_its_sphere_in_HSE06": {"s": 0.001, "p": 0.049}, "isotropic_a_MHz": {"HSE06": -0.46, "DD-PBE0": -0.42, "r²SCAN": 2.87, "PBEsol": -1.01}, "core's_part_of_a_in_HSE06_MHz": -4.34, "axial_b_MHz": {"HSE06": 5.79, "DD-PBE0": 5.74, "r²SCAN": 5.68, "PBEsol": 5.86}, "principal_values_in_HSE06_MHz": [11.1, -6.4, -6.1], "axis_of_b_in_HSE06": "-0.07 0.27 0.96", "quadrupole_coupling_eQVzz/h_MHz": {"HSE06": 3.32, "DD-PBE0": 3.37, "r²SCAN": 3.46, "PBEsol": 3.04}, "η_in_HSE06": 0.24}, {"nucleus": "²⁷Al", "count": 1, "place_Å": "1.95 -0.85 -1.15", "from_the_nearest_atom_with_the_most_spin_Å": 2.96, "neighbours": "5 O at 1.76 to 2.08 Å and 1 N at 1.99 Å", "spin_on_each_atom": {"HSE06": 0.021, "DD-PBE0": 0.021, "r²SCAN": 0.022, "PBEsol": 0.024}, "spin_in_its_sphere_in_HSE06": {"s": 0.007, "p": 0.008, "d": 0.003}, "isotropic_a_MHz": {"HSE06": 66.9, "DD-PBE0": 64.5, "r²SCAN": 68.7, "PBEsol": 79.0}, "axial_b_MHz": {"HSE06": 3.83, "DD-PBE0": 3.8, "r²SCAN": 3.79, "PBEsol": 3.93}, "principal_values_in_HSE06_MHz": [74.6, 63.2, 62.9], "axis_of_b_in_HSE06": "0.80 0.10 -0.59", "quadrupole_coupling_eQVzz/h_MHz": {"HSE06": -5.02, "DD-PBE0": -5.05, "r²SCAN": -4.82, "PBEsol": -4.93}, "η_in_HSE06": 0.88}, {"nucleus": "²⁷Al", "count": 1, "place_Å": "2.08 -0.96 1.50", "from_the_nearest_atom_with_the_most_spin_Å": 2.87, "neighbours": "5 O at 1.87 to 1.99 Å and 1 N at 2.01 Å", "spin_on_each_atom": {"HSE06": 0.013, "DD-PBE0": 0.013, "r²SCAN": 0.013, "PBEsol": 0.015}, "spin_in_its_sphere_in_HSE06": {"s": 0.004, "p": 0.006, "d": 0.002}, "isotropic_a_MHz": {"HSE06": 38.9, "DD-PBE0": 37.7, "r²SCAN": 38.4, "PBEsol": 44.0}, "axial_b_MHz": {"HSE06": 3.04, "DD-PBE0": 2.99, "r²SCAN": 2.91, "PBEsol": 3.22}, "principal_values_in_HSE06_MHz": [45.0, 36.1, 35.6], "axis_of_b_in_HSE06": "0.88 -0.14 0.46", "quadrupole_coupling_eQVzz/h_MHz": {"HSE06": -3.34, "DD-PBE0": -3.41, "r²SCAN": -3.23, "PBEsol": -3.09}, "η_in_HSE06": 0.9}, {"nucleus": "¹⁷O", "count": 1, "place_Å": "-1.67 0.35 0.24", "from_the_nearest_atom_with_the_most_spin_Å": 1.44, "neighbours": "1 C at 1.44 Å and 3 Al at 1.94 to 2.13 Å", "spin_on_each_atom": {"HSE06": 0.054, "DD-PBE0": 0.053, "r²SCAN": 0.053, "PBEsol": 0.059}, "spin_in_its_sphere_in_HSE06": {"s": 0.002, "p": 0.029}, "isotropic_a_MHz": {"HSE06": -18.1, "DD-PBE0": -18.4, "r²SCAN": -26.3, "PBEsol": -15.7}, "core's_part_of_a_in_HSE06_MHz": 5.91, "axial_b_MHz": {"HSE06": -10.8, "DD-PBE0": -10.9, "r²SCAN": -10.8, "PBEsol": -10.3}, "principal_values_in_HSE06_MHz": [-39.7, -8.84, -5.91], "axis_of_b_in_HSE06": "0.37 -0.05 0.93", "quadrupole_coupling_eQVzz/h_MHz": {"HSE06": -8.68, "DD-PBE0": -8.76, "r²SCAN": -8.65, "PBEsol": -8.2}, "η_in_HSE06": 0.24}, {"nucleus": "¹⁷O", "count": 1, "place_Å": "0.36 1.67 0.25", "from_the_nearest_atom_with_the_most_spin_Å": 1.44, "neighbours": "1 C at 1.44 Å and 3 Al at 1.95 to 2.12 Å", "spin_on_each_atom": {"HSE06": 0.052, "DD-PBE0": 0.051, "r²SCAN": 0.051, "PBEsol": 0.056}, "spin_in_its_sphere_in_HSE06": {"s": 0.001, "p": 0.027}, "isotropic_a_MHz": {"HSE06": -15.2, "DD-PBE0": -15.5, "r²SCAN": -22.7, "PBEsol": -12.5}, "core's_part_of_a_in_HSE06_MHz": 5.57, "axial_b_MHz": {"HSE06": -10.3, "DD-PBE0": -10.4, "r²SCAN": -10.5, "PBEsol": -9.95}, "principal_values_in_HSE06_MHz": [-35.8, -6.27, -3.36], "axis_of_b_in_HSE06": "-0.25 -0.26 0.93", "quadrupole_coupling_eQVzz/h_MHz": {"HSE06": -8.58, "DD-PBE0": -8.66, "r²SCAN": -8.56, "PBEsol": -8.11}, "η_in_HSE06": 0.29}, {"nucleus": "²⁷Al", "count": 1, "place_Å": "-2.54 -0.96 -1.20", "from_the_nearest_atom_with_the_most_spin_Å": 3.12, "neighbours": "6 O at 1.75 to 2.13 Å", "spin_on_each_atom": {"HSE06": 0.008, "DD-PBE0": 0.007, "r²SCAN": 0.008, "PBEsol": 0.009}, "spin_in_its_sphere_in_HSE06": {"s": 0.002, "p": 0.002, "d": 0.001}, "isotropic_a_MHz": {"HSE06": 18.6, "DD-PBE0": 17.1, "r²SCAN": 20.3, "PBEsol": 26.5}, "axial_b_MHz": {"HSE06": 1.43, "DD-PBE0": 1.39, "r²SCAN": 1.47, "PBEsol": 1.59}, "principal_values_in_HSE06_MHz": [21.5, 17.3, 17.0], "axis_of_b_in_HSE06": "0.41 0.69 0.60", "quadrupole_coupling_eQVzz/h_MHz": {"HSE06": -8.07, "DD-PBE0": -8.15, "r²SCAN": -7.77, "PBEsol": -7.77}, "η_in_HSE06": 0.95}, {"nucleus": "²⁷Al", "count": 1, "place_Å": "-0.33 3.05 -1.21", "from_the_nearest_atom_with_the_most_spin_Å": 3.15, "neighbours": "6 O at 1.75 to 2.12 Å", "spin_on_each_atom": {"HSE06": 0.007, "DD-PBE0": 0.007, "r²SCAN": 0.007, "PBEsol": 0.009}, "spin_in_its_sphere_in_HSE06": {"s": 0.002, "p": 0.002, "d": 0.001}, "isotropic_a_MHz": {"HSE06": 17.5, "DD-PBE0": 16.1, "r²SCAN": 18.9, "PBEsol": 24.7}, "axial_b_MHz": {"HSE06": 1.4, "DD-PBE0": 1.36, "r²SCAN": 1.42, "PBEsol": 1.54}, "principal_values_in_HSE06_MHz": [20.3, 16.2, 16.0], "axis_of_b_in_HSE06": "-0.39 0.69 -0.61", "quadrupole_coupling_eQVzz/h_MHz": {"HSE06": -8.2, "DD-PBE0": -8.27, "r²SCAN": -7.89, "PBEsol": -7.9}, "η_in_HSE06": 0.86}], "agreement_between_methods": {"about": "Each is against HSE06. The overlap is 1 − Σ|s − s′|/Σ(|s| + |s′|) over all atoms, and is 1 where their spins are the same. The counts and the mean are over the shells above that have a principal value of 5 MHz or more in HSE06, and the mean is of the changes' sizes, in the principal value whose axis lies nearest to that of HSE06's largest.", "DD-PBE0": {"overlap_of_the_atoms'_spins": 0.99, "shells_with_the_same_sign_of_a": "8 of 8", "same_strongest_shell": true, "mean_change_in_the_largest_principal_value_percent": 3}, "r²SCAN": {"overlap_of_the_atoms'_spins": 0.99, "shells_with_the_same_sign_of_a": "7 of 8", "same_strongest_shell": true, "mean_change_in_the_largest_principal_value_percent": 13}, "PBEsol": {"overlap_of_the_atoms'_spins": 0.95, "shells_with_the_same_sign_of_a": "8 of 8", "same_strongest_shell": true, "mean_change_in_the_largest_principal_value_percent": 17}}, "host_crystal": {"space_group": "R-3c", "primitive_cell_Å": ["-4.7596 0.0000 0.0000", "2.3798 -4.1219 0.0000", "-2.3798 1.3740 4.3321"], "supercell_matrix": [[-2, -3, -1], [0, 2, -1], [3, 0, -1]], "nearest_image_Å": 12.7}, "run_times": ["a rough start in PBEsol or PBEsol+U, an HSE06 relaxation, and the couplings in HSE06 and then in the three other methods, in VASP (190 atoms): 5,893 s on 16 vCPUs (AMD EPYC)."]}